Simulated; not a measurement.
{"formula": "NiCr2Te4", "space_group": "Fd-3m", "property": "band gap", "method": {"name": "HSE06, without phonons or spin–orbit coupling", "program": "dft", "known_error": "In our tests HSE06 left no gap in two magnets that are measured to have one of about 1 eV or more."}, "notes": ["The calculation keeps the crystal's symmetry, so it could miss a gap that needs orbitals or charges to order, or atoms to pair.", "The remaining notes are on the crystal's structure and ground state.", "r²SCAN can give a metal moments that are too large, or that the real one lacks, and can choose the wrong order."], "structure": {"origin_choice": 2, "cell": {"a": 11.088}, "sites": [["Ni", "8a", 0.125, 0.125, 0.125], ["Cr", "16d", 0.5, 0.5, 0.5], ["Te", "32e", 0.2539, 0.2539, 0.2539]], "relaxed_in": "r²SCAN", "starting_structure": "a calculated one, made by putting other elements into a structure from the Materials Project or the Crystallography Open Database and relaxing it with the learned potential PET-OMat"}, "values": {"band_gap_eV": 0.0}, "ground_state": {"method": "r²SCAN", "program": "dft", "energy_above_hull_meV_per_atom": 32, "band_gap_eV": 0.0, "band_gap_with_spin_orbit_eV": 0.0, "magnetic_order": "ferrimagnetic"}, "notes_on_the_results": {"notes": ["Neither spin has a gap at the Fermi level in HSE06."]}, "run_times": {"this_property": ["HSE06 single point with band energies (14 atoms, 4×4×4 k-mesh, bands at 1 k-point, spin-polarised): 3.1 min on 16 vCPUs (AMD EPYC).", "HSE06 single point with band energies (14 atoms, 4×4×4 k-mesh, bands at 1 k-point, spin-polarised): 4.4 min on 32 vCPUs (AMD EPYC).", "PBEsol+U single point, 6 runs (14 atoms, 2×2×2 k-mesh, spin-polarised): 7 to 16 s each on 4 vCPUs (AMD EPYC), summing to 66 s.", "PBEsol+U search for the lowest filling of the orbitals (14 atoms, 2×2×2 k-mesh, spin-polarised, light settings): 2.5 min on 4 vCPUs (AMD EPYC).", "Together these used 3.4 vCPU-hours."]}}